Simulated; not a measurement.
{"title": "A matched pair for the selective deposition of HfO₂: Hf(NMe₂)₄, with Et₂S as the inhibitor, on W(110) and on HfO₂", "precursor": "Hf(NMe₂)₄ [tetrakis(dimethylamido)hafnium]", "inhibitor": "Et₂S [diethyl sulfide]", "co-reactant": "H₂O [water]", "series": ["Selective deposition: Hf(NMe₂)₄ [tetrakis(dimethylamido)hafnium], after each inhibitor, on two surfaces. The first is bare W(110), and the second is amorphous HfO₂ with 6.7 OH per nm²"], "method": "Plane-wave PAW DFT, on periodic slabs. Learned potentials quenched any glass and proposed the poses and paths, and r²SCAN+rVV10 refined the lowest, so it gives the structures, bond lengths and charges. The other functionals' energies are single points on those structures, with hybrids only where the slab has a gap. A lower pose or path may exist, and only a few sorts of first reaction were searched. On a layer those were up to three sorts at what is left of the surface, and one attack on the inhibitor.", "known_errors": "Such calculations failed our test of whether they predict a measured selectivity. A kinetic rule, which we fixed beforehand, turned their energies into a call of growth on one surface, on the other, or with no selectivity. It was right for 22 of 50 published cases (44%), where always saying “no selectivity” is right for 25. Of the 25 selective cases it got 6 and had 3 backwards, and it called 9 of the other 25 selective. Where all the functionals agreed it was right for 19 of 38. On 24 further cases it got 11, as does that same guess. This tests the slabs, the energies and that rule together, and says nothing of any one energy's accuracy. The simpler comparisons of rates that are given here weren't tested themselves, and neither they nor the methods' agreement should be read as a forecast of whether or where a film grows. Each surface is one small, ideal patch, which is taken to stay as it is. A rate is that of the most reactive site that was found, however scarce, so a face with few such sites can seem as reactive as one with many. Steps, grain boundaries, dirt, later reactions, the precursor's decomposition in the gas and the growth of nuclei are left out, so a ratio of first steps' rates isn't a film's selectivity. This method's transition states missed our check against measurements: r²SCAN+rVV10 put 18 of 19, mostly of small molecules on silicon and metals, lower against the gas than experiments do, and was off by 0.38 eV on average (76% of their mean size, or 3.7 decades in a rate at 250 °C), and rev-vdW-DF2 by 0.30 eV (59%). A second check judged r²SCAN+rVV10's mean errors by pass marks that we fixed beforehand. Its measurements are mostly of small molecules, and its desorptions mostly of weakly bound ones, near 200 K. The 55 free-energy barriers to desorption from metals were 22% off, mostly too high, which passes, but is no better than guessing one value for all (rev-vdW-DF2 was 30% off, mostly too low, and misses). Without Au and Ag r²SCAN+rVV10's error is 32%, which would miss. The 31 on bare oxides and graphite were 18% off, which passes (rev-vdW-DF2 was 29% off, and misses). The 20 prefactors of desorption were 1.5 decades off, mostly too high, which only just passes, but is no better than guessing one value for all. The 16 free-energy barriers to a first reaction on metals were 26% off, mostly too low, which misses (rev-vdW-DF2 was 26% off, mostly too low, and misses). The 14 free-energy barriers to a layer's decomposition on metals were 51% off, mostly too high, which misses, and is no better than guessing one value for all (rev-vdW-DF2 was 50% off, and misses). The worst was four times too high, in a perfect layer that left its fragments no free site, and 3 more layers gave no value. The 10 chances that a precursor reacts at a collision were 4.2 decades off, too high in 8, which misses, and is no better than guessing one value for all (rev-vdW-DF2 was 4.0 decades off, too high in 8, and misses). About half of those references are our estimates from the dose that saturates a face, whereas the calculation is for its best site. The 12 chances that H₂ or CH₄ reacts at a collision with a metal were 1.6 decades off, too high in 12, which passes (rev-vdW-DF2 was 1.0 decades off, too high in 10, and passes). The 43 full layers' densities were 27% off, which misses. On metals the outcome was right for 42 of 43 molecules that react on heating, and 18 of 27 that leave whole, which misses. Another 5 of its slowest cases hadn't ended. No rate was checked for a precursor of Mo, Ru or Hf, on a native oxide, or for any precursor on a layer.", "definitions": "Energies are electronic ones, in eV, with no zero-point term. A binding energy, a top and a reaction energy count from the surface and the molecule apart, and are negative where they lie lower. A reaction's top is its highest saddle, or what stands in for one, and its products may lie higher still. Its barrier is that top above the whole molecule's bound state, as it's given. No barrier was searched between that state and the gas or a path's start, so the desorption barrier is taken as the binding's size. A reaction's values are those of the site where its path was followed, and its product may lie lower at another. A table of the fastest reaction's rates takes each method's own fastest at each temperature. But on a layer each reaction's way in from the gas was followed too, and gives the top where it's the harder step. A layer's loss counts from the intact layer, with any co-reactant apart. It's that of one of the better-held molecules, so a weaker one may go sooner, and the last ones later. A method that has no value for it is given r²SCAN+rVV10's in the fates. Those and the uptakes are a freshly dosed layer's, before any co-reactant. A star marks what is bound to the surface, and ·H a molecule or ligand that has taken up a hydrogen.", "rates": {"about": "Rates are by transition-state theory, from each named method's energies on r²SCAN+rVV10's structures, with a value for each temperature. The spread is the range of the methods' logarithms. rev-vdW-DF2 and optB88-vdW are close kin, so their agreement shows little. Gases are ideal, with their translation, rigid rotation, symmetry number and spin. Calculated vibrations are r²SCAN+rVV10's harmonic ones, of the whole molecule and of the surface's light atoms that it engages. A small imaginary one counts as real, and any under 50 cm⁻¹ is raised to that. Estimated vibrations come from a rule of ours, which turns a gas's rigid motions into soft vibrations and is fitted to calculated ones, so their prefactors are only typical ones. On 919 calculated states, most of them outside that fit, it misses the free energy's thermal part by 12% on average (about 13-fold in a rate at 280 °C), and by far more with bulky ligands, so it's shifted to match a like calculated state where there is one. For a bulky precursor that is bonded or reacting on an insulator's layer, that shift instead comes from fits of ours to how tightly its structure is held, made on about 4,000 calculated states. With each face left out in turn, they miss those states' thermal part by 5% on average (about threefold in a rate at 250 °C). They're less sure in the most crowded states, and at a top that is no saddle. On a conductor's layer the same fits are used, and are less sure, since they were made on insulators. They're corrected there by half of their mean miss on the clean face, for that precursor or else for others. Every site is taken to cover 0.2 nm², to match the calculated one, to ignore its neighbours and to trap each molecule that strikes it while it's empty. Desorption follows from that by detailed balance. “At once” marks a constant over kT/h, about 10¹³ s⁻¹, where this theory fails and no spread is given. A reaction's rate is how fast an unreacted site is converted for good, if that were its only reaction. A product can fall back until its by-product leaves, or until a further step uses it up, which is assumed to take a second. Only the time that a site spends unreacted is counted, so a rate can exceed that step's. A layer's group that leaves as a molecule counts as lost only once it's in the gas. An H atom that splits off an arriving molecule on a metal is assumed not to return. The rate includes the wait for a molecule, so it can't exceed the collisions, and methods that all reach that limit may still differ on the barrier. Tunnelling, other conformers and a weakly bound molecule's free gliding are left out, so the spread isn't the whole error. These are single steps on an ideal face, and not rates of growth.", "celsius": [150, 250, 350], "pressures_Pa": {"precursor": 10, "inhibitor": 100, "co-reactant": 100}}, "surfaces": {"W(110)": {"is": "bare W(110)", "work_function_eV": {"r²SCAN+rVV10": 4.99}}, "HfO₂": {"is": "amorphous HfO₂ with 6.7 OH per nm²", "note": "This is one patch of 1.2 nm² of one glass, whose sites differ from each other and from other patches'.", "slab's_band_edges_from_the_vacuum_eV": {"r²SCAN+rVV10": {"highest_filled": -5.69, "lowest_empty": -1.4}, "HSE06-D3(BJ)": {"highest_filled": -6.39, "lowest_empty": -1.07}}}}, "precursor_on_the_clean_surfaces": {"W(110)": {"cell": "1.13 nm², 64 atoms before the gas, 3×3 k-points and 510 eV", "whole_molecule": {"held_by": "3 bonds between its Hf and the face's W and 3 bonds between its N and the face's W", "shortest_distances_Å": {"its Hf to the face's W": 2.97, "its N to the face's W": 2.3}, "its_most_stretched_bond": "Hf–N, by 7%", "bader_charge_of_the_bound_molecule_e": -0.37, "binding_energy_eV": {"r²SCAN+rVV10": -4.02, "rev-vdW-DF2": -3.41, "optB88-vdW": -3.36, "spread": "0.66 eV (16%)"}, "vibrations": "calculated", "desorption": {"log10_rate_constant_per_second": {"r²SCAN+rVV10": [-23.7, -14.6, -8.5], "rev-vdW-DF2": [-16.6, -8.8, -3.6], "optB88-vdW": [-15.9, -8.3, -3.2], "spread": [7.8, 6.3, 5.3]}}}, "fastest_reaction_by_r²SCAN+rVV10_at_250_C": {"equation": "Hf(NMe₂)₄ → C₈H₂₃HfN₄* + H*, by C–H scission", "sort": "scission of one of its C–H bonds", "lengths_at_its_top_Å": {"C–H, parting": 1.48}, "bader_charge_of_the_gas's_atoms_at_its_end_e": -1.24, "barrier_eV": {"r²SCAN+rVV10": 0.4, "rev-vdW-DF2": 0.37, "optB88-vdW": 0.44, "spread": "0.07 eV (18%)"}, "reaction_energy_eV": {"r²SCAN+rVV10": -4.89, "rev-vdW-DF2": -4.13, "optB88-vdW": -3.96, "spread": "0.93 eV (19%)"}, "vibrations": "calculated"}, "log10_rate_of_the_fastest_reaction_per_site_per_second": {"r²SCAN+rVV10": [4.1, 4.1, 4.0], "rev-vdW-DF2": [4.1, 4.1, 4.0], "optB88-vdW": [4.1, 4.1, 4.0], "spread": [0.0, 0.0, 0.0]}, "other_reactions": [{"equation": "Hf(NMe₂)₄ → Hf(NMe₂)₃* + NMe₂*", "doubts": ["Some of these results are doubtful; see the notes after them."], "r²SCAN+rVV10": {"reaction_energy_eV": -4.24}, "notes_on_the_results": {"doubts": ["At 250 °C its product mostly falls back.", "One of its bonds parts where no saddle was located, so its saddle is that of another stage."]}}]}, "HfO₂": {"cell": "1.19 nm², 105 atoms before the gas, 1×1 k-points and 540 eV", "doubts": ["Some of these results are doubtful; see the notes after them."], "whole_molecule": {"held_by": "1 bond between its Hf and the face's O, 1 bond between its N and the face's Hf and 1 hydrogen bond between its N and the face's H", "shortest_distances_Å": {"its Hf to the face's O": 2.13, "its N to the face's Hf": 2.33, "its N to the face's H": 1.88}, "its_most_stretched_bond": "Hf–N, by 11%", "bader_charge_of_the_bound_molecule_e": 0.07, "binding_energy_eV": {"r²SCAN+rVV10": -2.19, "rev-vdW-DF2": -1.83, "optB88-vdW": -2.14, "HSE06-D3(BJ)": -2.18, "ωB97M-V": -2.24, "spread": "0.41 eV (19%)"}, "vibrations": "calculated", "desorption": {"log10_rate_constant_per_second": {"r²SCAN+rVV10": [-2.5, 2.2, 5.5], "rev-vdW-DF2": [1.7, 5.7, 8.3], "optB88-vdW": [-1.9, 2.7, 5.9], "HSE06-D3(BJ)": [-2.4, 2.3, 5.5], "ωB97M-V": [-3.2, 1.7, 5.0], "spread": [4.9, 4.0, 3.3]}}}, "fastest_reaction_by_r²SCAN+rVV10_at_250_C": {"equation": "O–H* + Hf(NMe₂)₄ → O–Hf(NMe₂)₃* + HNMe₂", "doubts": ["Some of these results are doubtful; see the notes after them."], "sort": "exchange of its NMe₂ with the face's O–H", "lengths_at_its_top_Å": {"O–H, parting": 1.1, "H–N, forming": 1.5, "Hf–O, forming": 2.56}, "barrier_eV": {"r²SCAN+rVV10": 0.13, "rev-vdW-DF2": 0.16, "optB88-vdW": 0.12, "HSE06-D3(BJ)": 0.13, "ωB97M-V": 0.11, "spread": "0.05 eV (38%)"}, "desorption_barrier_of_the_by_product_eV": {"r²SCAN+rVV10": 1.08, "rev-vdW-DF2": 0.94, "optB88-vdW": 1.08, "HSE06-D3(BJ)": 0.92, "ωB97M-V": 1.17, "spread": "0.25 eV (23%)"}, "vibrations": "calculated and estimated", "notes_on_the_results": {"doubts": ["Another proposed path, which might be lower, came to nothing in DFT."]}}, "log10_rate_of_the_fastest_reaction_per_site_per_second": {"r²SCAN+rVV10": [4.1, 4.1, 4.0], "rev-vdW-DF2": [4.1, 4.1, 3.9], "optB88-vdW": [4.1, 4.1, 4.0], "HSE06-D3(BJ)": [4.1, 4.1, 4.0], "ωB97M-V": [4.1, 4.1, 4.0], "spread": [0.0, 0.0, 0.1]}, "other_reactions": [{"equation": "Hf(NMe₂)₄ → HfC₈H₂₄N₄(H)*, with what it took from the face in brackets", "no_result": "DFT followed it, but its top, its product or its rate was unsound, so its values are left out. As calculated it wasn't clearly faster than those that are given, though it might be."}, {"equation": "Hf(NMe₂)₄ → Hf(NMe₂)₃* + NMe₂*", "no_result": "DFT followed it, but its top, its product or its rate was unsound, so its values are left out. As calculated it wasn't clearly faster than those that are given, though it might be."}], "notes_on_the_results": {"doubts": ["The face has rearranged under the bound molecule, in that 1 of its Hf–O bonds parted. The binding includes that, and no barrier to it was searched for."]}}}, "inhibitor_on_the_clean_surfaces": {"W(110)": {"cell": "1.13 nm², 64 atoms before the gas, 3×3 k-points and 510 eV", "whole_molecule": {"held_by": "2 bonds between its S and the face's W", "shortest_distances_Å": {"its S to the face's W": 2.43}, "bader_charge_of_the_bound_molecule_e": -0.19, "binding_energy_eV": {"r²SCAN+rVV10": -2.49, "rev-vdW-DF2": -2.16, "optB88-vdW": -2.11, "spread": "0.38 eV (15%)"}, "vibrations": "calculated", "desorption": {"log10_prefactor_per_second_at_250_C": 17.4, "log10_rate_constant_per_second": {"r²SCAN+rVV10": [-11.3, -5.8, -2.1], "rev-vdW-DF2": [-7.4, -2.7, 0.5], "optB88-vdW": [-6.8, -2.1, 1.0], "spread": [4.5, 3.7, 3.1]}}}, "fastest_reaction_by_r²SCAN+rVV10_at_250_C": {"equation": "Et₂S → C₄H₉S* + H*, by C–H scission", "doubts": ["Some of these results are doubtful; see the notes after them."], "sort": "scission of one of its C–H bonds", "lengths_at_its_top_Å": {"C–H, parting": 1.49}, "bader_charge_of_the_gas's_atoms_at_its_end_e": -1.18, "barrier_eV": {"r²SCAN+rVV10": 0.62, "rev-vdW-DF2": 0.64, "optB88-vdW": 0.74, "spread": "0.12 eV (19%)"}, "top_eV": {"r²SCAN+rVV10": -1.87, "rev-vdW-DF2": -1.52, "optB88-vdW": -1.37, "spread": "0.50 eV (27%)"}, "reaction_energy_eV": {"r²SCAN+rVV10": -3.24, "rev-vdW-DF2": -2.73, "optB88-vdW": -2.55, "spread": "0.69 eV (21%)"}, "vibrations": "calculated", "log10_prefactor_per_second_at_250_C": 12.2, "notes_on_the_results": {"doubts": ["Its reaction energy is that of a lower form of the product, to which no way was calculated."]}}, "log10_rate_of_the_fastest_reaction_per_site_per_second": {"r²SCAN+rVV10": [5.4, 5.4, 5.3], "rev-vdW-DF2": [5.4, 5.4, 5.3], "optB88-vdW": [4.9, 5.3, 5.3], "spread": [0.5, 0.1, 0.0]}, "other_reactions": [{"equation": "Et₂S → C₂H₅S* + C₂H₅*", "r²SCAN+rVV10": {"reaction_energy_eV": -3.75}}]}, "HfO₂": {"cell": "1.19 nm², 105 atoms before the gas, 1×1 k-points and 540 eV", "whole_molecule": {"held_by": "1 bond between its S and the face's Hf", "shortest_distances_Å": {"its S to the face's Hf": 2.9}, "bader_charge_of_the_bound_molecule_e": 0.05, "binding_energy_eV": {"r²SCAN+rVV10": -1.21, "rev-vdW-DF2": -1.04, "optB88-vdW": -1.27, "HSE06-D3(BJ)": -1.37, "ωB97M-V": -1.28, "spread": "0.33 eV (27%)"}, "vibrations": "calculated", "desorption": {"log10_prefactor_per_second_at_250_C": 16.9, "log10_rate_constant_per_second": {"r²SCAN+rVV10": [3.9, 6.4, 8.0], "rev-vdW-DF2": [5.9, 8.0, 9.4], "optB88-vdW": [3.1, 5.7, 7.5], "HSE06-D3(BJ)": [1.9, 4.8, 6.7], "ωB97M-V": [2.9, 5.6, 7.4], "spread": [4.0, 3.2, 2.7]}}}, "reactions": "None was found, of the sorts that are searched."}}, "inhibitor_layers": {"W(110)": {"form": "a layer of C₂H₅S and C₂H₅ from Et₂S, held by S–W bonds (Et₂S → C₂H₅S* + C₂H₅*)", "molecules_in_the_cell": 4, "molecules_per_nm2": 2.7, "height_Å": 5.3, "bonds_to_the_face_of_its_largest_fragment": {"S–W": {"for_each_molecule": 3.0, "mean_Å": 2.44}}, "share_of_the_face_hidden_from_above": 0.91, "widest_opening_from_above_Å": 0.9, "widest_opening_with_one_missing_Å": 3.6, "energy_of_adding_the_first_eV": {"r²SCAN+rVV10": -3.65, "rev-vdW-DF2": -3.19, "optB88-vdW": -3.03, "spread": "0.62 eV (17%)"}, "loss_by_heat": {"equation": "C₂H₅S* → C₂H₅* + S*", "doubts": ["Some of these results are doubtful; see the notes after them."], "top_eV": {"r²SCAN+rVV10": 0.3, "rev-vdW-DF2": 0.29, "optB88-vdW": 0.33, "spread": "0.04 eV (13%)"}, "reaction_energy_eV": {"r²SCAN+rVV10": -0.85, "rev-vdW-DF2": -0.72, "optB88-vdW": -0.67, "spread": "0.18 eV (21%)"}, "vibrations": "calculated and estimated", "log10_rate_of_crossing_its_top_per_molecule_per_second": {"r²SCAN+rVV10": [10.4, 10.9, 11.3], "rev-vdW-DF2": [10.4, 11.0, 11.3], "optB88-vdW": [9.9, 10.6, 11.0], "spread": [0.5, 0.4, 0.3]}, "notes_on_the_results": {"doubts": ["By r²SCAN+rVV10 at 250 °C its product mostly falls back, so its rate of crossing is an upper limit on its decomposing by this path.", "In C₂H₅S* → C₂H₅* + S* nothing was followed to the gas. Its products lie where the path ended, which may be far above their lowest places. So the molecule may decompose nearly as fast as it crosses that top.", "The layer is crowded, in that its weakest molecule gains 1.0 eV less than a lone one in r²SCAN+rVV10. Any one molecule's loss can relieve that, so a fast loss may only thin the layer."]}}, "loss_by_H₂O": {"equation": "C₂H₅S* + H₂O → C₂H₆S + OH*", "doubts": ["Some of these results are doubtful; see the notes after them."], "top_eV": {"r²SCAN+rVV10": 0.32, "rev-vdW-DF2": 0.37, "optB88-vdW": 0.33, "spread": "0.05 eV (16%)"}, "note": "In r²SCAN+rVV10 its top is crossed far faster than this, and the rate is set by the escape of what leaves.", "reaction_energy_with_the_by_product_adsorbed_eV": {"r²SCAN+rVV10": 0.02, "rev-vdW-DF2": 0.11, "optB88-vdW": 0.05, "spread": "0.09 eV"}, "reaction_energy_with_the_by_product_in_the_gas_eV": {"r²SCAN+rVV10": 1.75, "rev-vdW-DF2": 1.64, "optB88-vdW": 1.58, "spread": "0.17 eV (10%)"}, "the_same_with_the_product_settled_to_a_lower_form_which_the_rates_do_not_use_eV": {"r²SCAN+rVV10": 1.4, "rev-vdW-DF2": 1.27, "optB88-vdW": 1.23, "spread": "0.17 eV (12%)"}, "vibrations": "calculated", "notes_on_the_results": {"doubts": ["The layer is crowded, in that its weakest molecule gains 1.0 eV less than a lone one in r²SCAN+rVV10. Any one molecule's loss can relieve that, so a fast loss may only thin the layer."]}}}, "HfO₂": {"form": "a layer of whole Et₂S molecules (Et₂S → Et₂S*)", "molecules_in_the_cell": 3, "molecules_per_nm2": 2.5, "height_Å": 3.2, "bonds_to_the_face": {"S–Hf": {"for_each_molecule": 1.0, "mean_Å": 2.96}}, "share_of_the_face_hidden_from_above": 0.76, "widest_opening_from_above_Å": 3.6, "widest_opening_with_one_missing_Å": 5.6, "face's_protons_left_in_the_cell": {"O–H": 8}, "energy_of_adding_the_first_eV": {"r²SCAN+rVV10": -1.21, "rev-vdW-DF2": -1.03, "optB88-vdW": -1.27, "HSE06-D3(BJ)": -1.36, "ωB97M-V": -1.28, "spread": "0.33 eV (27%)"}, "notes_on_the_results": {"doubts": ["By r²SCAN+rVV10 this form wouldn't be taken up in 100 s at 100 Pa and then stay for a second, between 100 and 300 °C, so the layer may not form."]}}}, "precursor_on_a_full_layer": {"W(110)": {"note": "These take the layer as given, though r²SCAN+rVV10 doesn't show it to stay at 150 or 250 or 350 °C.", "whole_molecule": {"held_by": "no bond or hydrogen bond, going by distances", "shortest_distances_Å": {"its N to an inhibitor's H": 2.45}, "height_of_its_Hf_above_the_undisturbed_layer's_highest_heavy_atom_Å": 2.9, "bader_charge_of_the_bound_molecule_e": 0.01, "binding_energy_eV": {"r²SCAN+rVV10": -0.77, "rev-vdW-DF2": -0.63, "optB88-vdW": -0.94, "spread": "0.31 eV (40%)"}, "vibrations": "estimated", "desorption": {"log10_prefactor_per_second_at_250_C": 19.1, "log10_rate_constant_per_second": {"r²SCAN+rVV10": [11.3, 12.8, "at once"], "rev-vdW-DF2": [12.9, "at once", "at once"], "optB88-vdW": [9.3, 11.2, 12.4], "spread": [3.6, null, null]}}}, "fastest_reaction_by_r²SCAN+rVV10_at_250_C": {"equation": "Hf(NMe₂)₄ → C₈H₂₃HfN₄* + H*, by C–H scission", "doubts": ["Some of these results are doubtful; see the notes after them."], "sort": "scission of one of its C–H bonds", "lengths_at_its_top_Å": {"C–H, parting": 1.62}, "barrier_eV": {"r²SCAN+rVV10": 1.44, "rev-vdW-DF2": 1.54, "optB88-vdW": 1.61, "spread": "0.17 eV (12%)"}, "top_eV": {"r²SCAN+rVV10": 0.68, "rev-vdW-DF2": 0.91, "optB88-vdW": 0.68, "spread": "0.23 eV (34%)"}, "reaction_energy_eV": {"r²SCAN+rVV10": -0.16, "rev-vdW-DF2": 0.21, "optB88-vdW": -0.02, "spread": "0.37 eV (231%)"}, "vibrations": "estimated", "log10_prefactor_per_second_at_250_C": 11.1, "notes_on_the_results": {"doubts": ["By r²SCAN+rVV10 at 250 °C its H could return within a second, so its rate holds only if that H is carried off.", "The search moved inhibitors by up to 1.7 Å across the face, and the energies include that. No barrier to those moves was calculated, so the layer may block more than this shows."]}}, "log10_rate_of_the_fastest_reaction_per_site_per_second": {"r²SCAN+rVV10": [-10.9, -9.7, -8.7], "rev-vdW-DF2": [-13.7, -11.9, -10.6], "optB88-vdW": [-10.9, -9.7, -8.8], "spread": [2.8, 2.2, 1.9]}, "other_reactions": [{"equation": "Hf(NMe₂)₄ → Hf(NMe₂)₃* + NMe₂*", "doubts": ["Some of these results are doubtful; see the notes after them."], "r²SCAN+rVV10": {"reaction_energy_eV": 1.13}, "notes_on_the_results": {"doubts": ["At 250 °C its product mostly falls back.", "The search moved inhibitors by up to 3.7 Å across the face, and the energies include that. No barrier to those moves was calculated, so the layer may block more than this shows."]}}]}, "HfO₂": "It wasn't calculated, since this layer isn't shown to stay at any of these temperatures, by any of the methods."}, "precursor_on_a_layer_with_one_molecule_missing": {"W(110)": {"note": "These take the layer as given, though r²SCAN+rVV10 doesn't show it to stay at 150 or 250 or 350 °C.", "whole_molecule": {"held_by": "no bond or hydrogen bond, going by distances", "shortest_distances_Å": {"its H to the face's W": 2.7}, "height_of_its_Hf_above_the_undisturbed_layer's_highest_heavy_atom_Å": 1.8, "bader_charge_of_the_bound_molecule_e": -0.04, "binding_energy_eV": {"r²SCAN+rVV10": -0.98, "rev-vdW-DF2": -0.8, "optB88-vdW": -1.11, "spread": "0.31 eV (32%)"}, "vibrations": "estimated", "desorption": {"log10_prefactor_per_second_at_250_C": 19.1, "log10_rate_constant_per_second": {"r²SCAN+rVV10": [8.8, 10.8, 12.1], "rev-vdW-DF2": [10.9, 12.5, "at once"], "optB88-vdW": [7.2, 9.5, 11.0], "spread": [3.7, 3.0, null]}}}, "fastest_reaction_by_r²SCAN+rVV10_at_250_C": {"equation": "Hf(NMe₂)₄ → C₈H₂₃HfN₄* + H*, by C–H scission", "doubts": ["Some of these results are doubtful; see the notes after them."], "sort": "scission of one of its C–H bonds", "lengths_at_its_top_Å": {"C–H, parting": 1.55}, "barrier_eV": {"r²SCAN+rVV10": 0.57, "rev-vdW-DF2": 0.56, "optB88-vdW": 0.63, "spread": "0.07 eV (12%)"}, "top_eV": {"r²SCAN+rVV10": -0.41, "rev-vdW-DF2": -0.25, "optB88-vdW": -0.48, "spread": "0.23 eV (56%)"}, "reaction_energy_eV": {"r²SCAN+rVV10": -1.25, "rev-vdW-DF2": -0.95, "optB88-vdW": -1.23, "spread": "0.30 eV (24%)"}, "vibrations": "estimated", "log10_prefactor_per_second_at_250_C": 12.0, "notes_on_the_results": {"doubts": ["By r²SCAN+rVV10 at 250 °C its H could return within a second, so its rate holds only if that H is carried off.", "Its saddle wasn't followed down to the reactants and the products.", "The search moved inhibitors by up to 2.5 Å across the face, and the energies include that. No barrier to those moves was calculated, so the layer may block more than this shows."]}}, "log10_rate_of_the_fastest_reaction_per_site_per_second": {"r²SCAN+rVV10": [2.8, 1.6, 0.9], "rev-vdW-DF2": [0.9, 0.1, -0.4], "optB88-vdW": [3.6, 2.3, 1.5], "spread": [2.7, 2.2, 1.9]}}, "HfO₂": "It wasn't calculated, since this layer isn't shown to stay at any of these temperatures, by any of the methods."}, "comparison": {"about": "These are calculated steps on ideal slabs, and no forecast of whether or where a film grows, even where the methods agree. A rule that we built on such steps called 22 of 50 published cases of selective deposition rightly (44%), where always saying “no selectivity” gets 25. What follows comes from the same states as the rates above. The precursor's uptake is how often an empty site gains it for at least a second. Where the bound molecule stays that long, every collision is assumed to count, less any that a calculated saddle before that state turns back. Otherwise it's the collisions times the chance of its likeliest reaction that leaves its central atom there. It has a range where a product can fall back or carry that atom off, or where the whole molecule, if it ignored its neighbours, would fill most sites but leaves within a second, as the further step that uses that state up takes a second or no time. Where r²SCAN+rVV10 has a by-product leave within that second, its calculated exit is the further step, and gives no range. By our own criterion the inhibitor stays where a lone molecule takes the layer's form within 100 s at 100 Pa, and then can't return to the gas within a second. A form that loses an H to a metal, or an acidic one to a bare metallic nitride's N or a metal's adsorbed O (whose hop to the metal is assumed), stays instead unless it's over 0.2 eV uphill in free energy, with that H adsorbed or gone as H₂ at 0.1 Pa, and always where we lack the H's energy. The layer is then taken to be complete, unless heat removes one of its molecules, or takes one over the top of a scission on a metal (other than a β hydrogen's), within a second, which may only thin it, and the precursor then has no rate. Nor has it where a form that wouldn't last crosses such a top, or loses one of two fragments other than H, sooner than it returns to the gas. Otherwise, where no form stays the surface is taken to be clean, though a few molecules may still break there, and where only another form does, whose layer wasn't calculated, the precursor has no rate. A layer is full by our own cut-off on what a further molecule gains, and a missing molecule's site is as it was before the inhibitor came. Further bonds, cross-links and reactions of a molecule's leftover ligands are left out, and only a few sorts of loss were searched. A form that has given off a by-product is assumed not to return, though on a hydroxylated oxide it might, by taking a neighbouring OH's proton.", "the_inhibitor's_fate": {"W(110)": {"r²SCAN+rVV10": ["thins or decomposes", "thins or decomposes", "thins or decomposes"], "rev-vdW-DF2": ["thins or decomposes", "thins or decomposes", "thins or decomposes"], "optB88-vdW": ["thins or decomposes", "thins or decomposes", "thins or decomposes"]}, "HfO₂": {"r²SCAN+rVV10": ["doesn't stay", "doesn't stay", "doesn't stay"], "rev-vdW-DF2": ["doesn't stay", "doesn't stay", "doesn't stay"], "optB88-vdW": ["doesn't stay", "doesn't stay", "doesn't stay"], "HSE06-D3(BJ)": ["doesn't stay", "doesn't stay", "doesn't stay"], "ωB97M-V": ["doesn't stay", "doesn't stay", "doesn't stay"]}}, "log10_of_the_precursor's_uptake_on_W(110)_over_that_on_HfO₂": {"without the inhibitor": {"r²SCAN+rVV10": [0.0, 0.0, 0.0], "rev-vdW-DF2": [0.0, 0.0, 0.2], "optB88-vdW": [0.0, 0.0, 0.0], "spread": [0.0, 0.0, 0.2]}}, "at_250_C": {"the inhibitor": "By r²SCAN+rVV10, on W(110) the inhibitor thins or decomposes, and on HfO₂ it doesn't stay. On W(110) heat breaks up a better-held molecule of the layer in very roughly 10^-11 s (C₂H₅S* → C₂H₅* + S*, -0.9 eV), though its fragments may rejoin. What that leaves can differ from the calculated gap.", "without the inhibitor": "By r²SCAN+rVV10, on W(110) the precursor binds by 4.0 eV and stays, and is assumed to be taken up at every collision, which is an upper limit, as any barrier on its way in is left out. On HfO₂ the precursor is taken up by reacting (O–H* + Hf(NMe₂)₄ → O–Hf(NMe₂)₃* + HNMe₂), at about 10^4 s⁻¹. Its calculated uptake is within tenfold on the two by all 3 methods. It's over 1 s⁻¹ on both by all 3 methods."}}, "run_times": {"about": "Measured hours of all the calculations that this pair draws on, most of which other records share. A card is a GPU.", "programs": ["dft", "dft", "PET-MAD-S 1.6.0", "simple-dftd3 1.7"], "r²SCAN+rVV10": {"core_hours": 1387.99}, "rev-vdW-DF2": {"core_hours": 198.24}, "optB88-vdW": {"core_hours": 246.7}, "HSE06-D3(BJ)": {"core_hours": 3.38, "card_hours": 0.1}, "ωB97M-V": {"core_hours": 9.41, "card_hours": 0.21}, "searches, and other runs": {"core_hours": 507.51, "card_hours": 0.23}}}